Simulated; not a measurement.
{"formula": "K4La3YS8", "space_group": "R-3m", "property": "orbital make-up of the electronic states", "method": {"name": "r²SCAN+rVV10, with Löwdin's projections of the states", "program": "our DFT code", "known_error": "In our tests on 61 crystals, our DFT code and VASP agreed within 0.05 eV on a centre and 1 point on a share nine times in ten, but another choice of orbitals often changes a share by 10 to 60% of itself, and typically moves a centre by 0.1 eV, or by 0.3 for an early metal's d and 0.7 for a metal's p."}, "notes": ["Our DFT code projects the states on free atoms' orbitals, made orthogonal by Löwdin's method, and our own script averages over energy, so counts and shares are approximate.", "A shell's centre is the mean energy of the middle 80% of its filled states, over all its element's atoms, and its marks are the means around their 10% and 90% points. Its count includes its share of the bonds, so a formally empty shell has one too.", "Energies are from the valence-band top, and states are counted down to −12 eV, or −17 for K 3p, La 5d, Y 4d and S 3p. A shell may have gaps between its marks, so its centre is a mean and needn't be a level. Weight in a distant band can pull a mark far out, and the centre too.", "The shares of the highest filled and the lowest empty state are means over any states that are degenerate with them. Those within 0.3 eV can differ, since a flatter band nearby can outweigh that state.", "The rest of the states lies in shells that aren't named, such as most elements' outer s, or in no orbital, as between the atoms. Most metals' empty p shells aren't projected on, so their neighbours' counts and shares take in part of that weight.", "The d shells of La and Y are wide enough to take in part of the neighbours' states, so their weight in the filled states can be too high.", "The f shell of La is empty in the free atom, so its count is mixed in from other states, and its weight in the filled states depends much on the projection.", "The remaining notes are on the crystal's structure and ground state.", "The gap in r²SCAN+rVV10 is typically 20 to 30% too narrow, by our tests."], "structure": {"cell": {"a": 8.422, "c": 21.788}, "sites": [["K", "3a", 0, 0, 0], ["K", "9e", 0.5, 0, 0], ["La", "9d", 0.5, 0, 0.5], ["Y", "3b", 0, 0, 0.5], ["S", "6c", 0, 0, 0.2379], ["S", "18h", 0.1611, 0.8389, 0.5696]], "relaxed_in": "r²SCAN+rVV10", "starting_structure": "a calculated one from the Alexandria database"}, "values": {"filled_shells": {"K 3p": {"electrons_per_atom": 6.0, "centre_eV": -12.44, "lower_mark_eV": -12.7, "upper_mark_eV": -12.2}, "La 5d": {"electrons_per_atom": 1.7, "centre_eV": null, "lower_mark_eV": null, "upper_mark_eV": -0.8}, "La 4f": {"electrons_per_atom": 0.2, "centre_eV": -0.61, "lower_mark_eV": -3.6, "upper_mark_eV": -0.2}, "Y 4d": {"electrons_per_atom": 1.7, "centre_eV": null, "lower_mark_eV": null, "upper_mark_eV": -0.8}, "S 3p": {"electrons_per_atom": 4.9, "centre_eV": -1.05, "lower_mark_eV": -2.0, "upper_mark_eV": -0.3}}, "shares_within_0.3_eV_of_the_valence_band_top_percent": {"S 3p": 91, "La 4f": 4, "La 5d": 1, "the rest": 3}, "shares_within_0.3_eV_of_the_conduction_band_bottom_percent": {"La 5d": 56, "Y 4d": 17, "S 3p": 8, "La 4f": 2, "the rest": 16}, "shares_of_the_highest_filled_state_percent": {"S 3p": 92, "La 4f": 6, "the rest": 2}, "shares_of_the_lowest_empty_state_percent": {"La 5d": 54, "Y 4d": 22, "S 3p": 8, "the rest": 15}}, "ground_state": {"method": "r²SCAN+rVV10", "program": "our DFT code", "energy_above_hull_meV_per_atom": 8, "magnetic_order": "none"}, "notes_on_the_results": {"notes": ["Part of La 5d lies far down, among the s bands, which pull its lower mark down to −10.7 eV, and can pull its centre too, which comes out at −2.49 eV, so neither is given as a value.", "Part of Y 4d lies far down, among the s bands, which pull its lower mark down to −10.6 eV, and can pull its centre too, which comes out at −2.36 eV, so neither is given as a value.", "The highest energy at which K 3p holds most of the states is −12.27 eV, and the next band begins 1.00 eV above that."]}, "run_times": {"this_property": ["Our DFT code, r²SCAN+rVV10 single point with density of states (16 atoms, 4×4×4 k-mesh, 8×8×8 k-mesh for the density of states): 40 s on 16 vCPUs (Intel Xeon)."]}}